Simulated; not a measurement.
{"property": "binding energies and charge levels of a defect pair", "host": "zinc-blende GaAs", "formula": "GaAs", "space_group": "F-43m", "defect": "Si on a site of Ga next to Sn on a site of Ga", "symbol": "Si_Ga–Sn_Ga", "method": "The defects' values and the gaps are calculated by DFT, and not measured. The main ones are the hybrid HSE06's, with r²SCAN's beside them where those were obtained. The program is the DFT code, a plane-wave PAW code, at 420 eV, with one mean-value k-point in each supercell. In every functional the cell is held at r²SCAN's lattice, and the host's sites and the distances between them are r²SCAN's. At each charge r²SCAN relaxed many starts in the small cell (sites, bonds made or broken, spins and random moves), and the best of those in the main cell. HSE06 then relaxed the best few at the charges that might be stable, with further starts where a carrier might settle on one atom. In the main cell the lowest states' energies add r²SCAN's change from that k-point to a 2×2×2 mesh. Charged cells have Kumagai and Oba's correction (Phys. Rev. B 89, 195205), by our own code, with the static permittivity. Band edges are the perfect crystal's in the same functional, a hybrid's from a coarse mesh plus r²SCAN's change to a fine one, and they aren't shifted to the measured gap. As a check of the size, r²SCAN's lowest structures were relaxed again in the large cell. There is no spin–orbit coupling, dispersion term or vibrational energy. Each run's spin is collinear and fixed. Open shells with no net spin were tried only on dangling bonds in a covalent crystal, or where some moments had turned over by themselves. Holes on separate anions were mostly tried only with parallel spins, so their net spin is undecided.", "known_error": "Against 60 measured levels of pairs, most of them in Si and none a deep one in an oxide, this method's HSE06 missed by 0.09 eV on average and by at most 0.42, so close levels or spins may be in the wrong order, and 14 of the 60 came out metastable or at or beyond a band's edge. Against 18 measured binding energies HSE06 missed by 0.21 eV on average and by at most 0.74, nearly always binding too strongly. Other functionals' values weren't checked against measurements. Levels in wide-gap oxides and nitrides are probably less sure, since they move with the share of exact exchange. The large cell moved about 95% of r²SCAN's levels and bindings by 0.09 eV or less, though it tends to move a layered host's further. Searching 61 defects again, with three times the random moves, found a lower state in HSE06 for 5 of them, by 0.2 to 0.5 eV, and at 7 of 183 stable charges.", "definitions": "The two parts are nearest neighbours of their kinds of site, and an interstitial lies beside its partner or on an atom beside it. A binding energy is the separate parts' energy less the pair's, so it's positive where they attract. At a fixed charge the parts share it in the cheapest way that their counted states allow, which may leave a hole (h⁺) or an electron (e⁻) to the crystal. At a given Fermi level each has its own stable charge, and electrons come and go at that level. A neutral defect is the lowest of its neutral state and its charged ones with their carriers given to the crystal, at the band's edge or self-trapped. Each charge has the lowest sites, shape and spin that were found for it, so a level may join states on unlike sites. Levels are thermodynamic. Stable charges, structures and unlabelled values are HSE06's. A level at or just beyond an edge is of a localised state, and may lie inside the real gap, above all where HSE06's is too narrow. Another functional's values are for the same charges, from its own valence band, and may lie outside its own gap. They're left out where no such state was obtained in it, or its lowest isn't counted. A state isn't counted if a carrier has over 30% of its weight spread on the far half of the atoms, so shallow, hydrogen-like levels are missing, and such a donor or acceptor shows as charged across the gap. Nor is one in which the host breaks down at an extreme charge, by joining its anions with more holes than the parts bring or by further atoms leaving their sites, though most that have a milder charge's shape do count, as do most pairs with v_O at +2. Such states weren't searched in full. A state's energy is its cell's less the perfect cell's, with its electrons exchanged at the valence band's top and no reservoir for its atoms. Its nearest atoms are in Å from its middle. An atom's moment is the spin in its share of the cell, which can be a neighbour's dangling bond's. A small v is a vacancy.", "notes_with_values_in_HSE06_unless_they_name_another_method": [], "band_gap_eV": {"HSE06": 1.35, "r2SCAN": 0.96}, "binding_energies": {"at_fixed_charge": [{"reaction": "Si_Ga(+1) + Sn_Ga(+1) → Si_Ga–Sn_Ga(+2)", "binding_eV": {"HSE06": -0.27, "r2SCAN": -0.26, "r2SCAN_in_the_large_cell": -0.26}}], "by_fermi_level_in_HSE06": [{"fermi_level": "the valence band's top", "reaction": "Si_Ga(+1) + Sn_Ga(+1) → Si_Ga–Sn_Ga(+2)", "binding_eV": {"HSE06": -0.27}}, {"fermi_level": "mid-gap", "reaction": "Si_Ga(+1) + Sn_Ga(+1) → Si_Ga–Sn_Ga(+2)", "binding_eV": {"HSE06": -0.27}}, {"fermi_level": "the conduction band's bottom", "reaction": "Si_Ga(+1) + Sn_Ga(+1) → Si_Ga–Sn_Ga(+2)", "binding_eV": {"HSE06": -0.27}}], "between_neutral_defects_in_HSE06": {"binding_eV": {"HSE06": -0.27}, "with_their_carriers_in_the_crystal": ["Si_Ga–Sn_Ga(+2)", "Si_Ga(+1)", "Sn_Ga(+1)"]}, "further_apart_in_r2SCAN": {"charge": 2, "about": "Some pairings beyond nearest neighbours, on the nearest pair's kinds of site, each relaxed once at its spin, with no search. A negative energy means that it's bound more strongly.", "pairings": [{"sites_apart_Å": 5.67, "energy_above_the_nearest_pair_eV": {"r2SCAN": -0.07}}]}}, "stable_charges_in_HSE06": [2], "charge_transition_levels": [], "levels_at_or_just_beyond_an_edge_in_HSE06": [{"transition": "(+2/+1)", "above_valence_band_eV": {"HSE06": 1.44}, "below_conduction_band_in_HSE06_eV": -0.09}], "parts_alone": {"Si_Ga": {"stable_charges_in_HSE06": [1], "charge_transition_levels": []}, "Sn_Ga": {"stable_charges_in_HSE06": [1], "charge_transition_levels": []}}, "states": [{"method": "HSE06, with r²SCAN's change to the finer mesh in its energy", "charge": 2, "stable_for_fermi_levels_eV": [0.0, 1.35], "net_spin_μB": 0, "structure": "One Sn lies on a 4-fold site of Ga, with 4 As at 2.58 to 2.62 Å. One Si lies on a 4-fold site of Ga, with 4 As at 2.38 to 2.40 Å. Those two atoms are 4.06 Å apart.", "energy_eV": {"HSE06": 903.101}, "of_which_Kumagai_Oba_correction_eV": 0.39, "nearest_atoms": ["Sn -1.43 1.43 0.00", "Si 1.43 -1.43 0.00", "As 2.80 -2.80 -1.40", "As 0.03 -2.80 1.36", "As 2.80 -0.03 1.36", "As 0.10 -0.10 -1.48", "As 0.06 2.94 1.48", "As -2.94 -0.06 1.48", "As -2.92 2.92 -1.52"]}, {"method": "HSE06, with r²SCAN's change to the finer mesh in its energy", "charge": 1, "stable_for_fermi_levels_eV": null, "net_spin_μB": 1, "structure": "One Si lies on a 4-fold site of Ga, with 4 As at 2.36 to 2.39 Å. One Sn lies on a 4-fold site of Ga, with 4 As at 2.61 to 2.66 Å. Those two atoms are 4.16 Å apart. Its largest moments, in μB, are 0.14 on Sn, 0.12 on As and 0.10 on As.", "energy_eV": {"HSE06": 904.537}, "of_which_Kumagai_Oba_correction_eV": 0.118}, {"method": "HSE06, with r²SCAN's change to the finer mesh in its energy", "charge": 0, "stable_for_fermi_levels_eV": null, "net_spin_μB": 0, "structure": "One Si lies between the sites, with 3 As at 2.41 Å and 3 Ga at 2.99 to 3.00 Å. One Sn lies on a 4-fold site of Ga, with 4 As at 2.57 to 2.61 Å. A 4-fold site of Ga is empty, 1.39 Å from the Si and 3.92 Å from the Sn. Those two atoms are 5.14 Å apart.", "energy_eV": {"HSE06": 906.063}, "of_which_Kumagai_Oba_correction_eV": 0}], "search": {"charges_tried": [-2, -1, 0, 1, 2, 3, 4], "r2SCAN_relaxations_in_the_small_cell": 289, "r2SCAN_relaxations_in_the_main_cell": 24, "HSE06_relaxations": 7}, "host_crystal": {"lattice": "relaxed in r²SCAN", "primitive_cell_Å": ["2.8335 -2.8335 0.0000", "-2.8335 0.0000 -2.8333", "2.8335 2.8335 0.0000"], "atoms_Å": ["Ga 0.0000 0.0000 0.0000", "As 1.4167 -1.4167 -1.4167"], "static_permittivity_in_r2SCAN_xx_yy_zz": [13.6, 13.6, 13.6], "supercells": {"small": {"atoms": 64, "nearest_image_Å": 11.3}, "main": {"atoms": 216, "nearest_image_Å": 17.0, "matrix": [[3, 6, 3], [3, 0, 3], [3, 0, -3]], "k_point": [0.23, -0.23, -0.25]}, "large": {"atoms": 440, "nearest_image_Å": 23.7}}}, "run_times": ["search of many r²SCAN relaxations, four at a time, in the small cell, 11 runs (64 atoms): 708 to 2,071 s each on 16 vCPUs (AMD EPYC, Intel Xeon).", "r²SCAN relaxation, in the main cell: 72 s on 32 vCPUs (AMD EPYC).", "r²SCAN relaxation, in the main cell, 25 runs: 6 to 27 s each on one H100.", "HSE06 band edges, in the primitive cell (2 atoms): 15 s on 32 vCPUs (AMD EPYC).", "r²SCAN band edges, in the primitive cell, 2 runs (2 atoms): 6 to 25 s each on 32 vCPUs (AMD EPYC).", "HSE06 relaxation, in the main cell, 8 runs: 16 to 52 s each on one H100.", "r²SCAN single point, in the main cell on 2×2×2 k-points: 273 s on 32 vCPUs (AMD EPYC).", "r²SCAN single point, in the main cell on 2×2×2 k-points, 14 runs: 11 to 21 s each on one H100.", "r²SCAN single point, in the main cell, 5 runs: 5 to 8 s each on one H100.", "r²SCAN relaxation, in the large cell, 4 runs: 14 to 39 s each on one H100."]}